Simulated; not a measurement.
{"formula": "VRuRhGe", "space_group": "I-4m2", "property": "Mössbauer parameters", "of": {"nucleus": "99Ru"}, "method": {"name": "r²SCAN", "program": "dft", "known_error": "In our tests its isomer shifts missed 11 measured ones by 0.06 mm/s on average, of a range of 1.9."}, "notes": ["The parameters are for atoms at rest. Velocities are for the γ ray of 89.4 keV. The coupling is eQVzz, for the excited level's tabulated quadrupole moment Q of +231 mb (Stone, IAEA, INDC(NDS)-0833, 2021).", "The hyperfine field rests on the calculated magnetic order, leaves out its orbital and dipolar parts, which can be as large, and isn't given as a value. In our tests on two oxides, with parallel spins, it was 0.9 and 2.9 times the measured one.", "The isomer shift is against Ru metal, from the density at the nucleus by a straight line that is fitted to the measured shifts of 11 sites. Four of those are complex ions, which we calculated in salts of our own choice. We haven't compared this nucleus's calculated couplings with measured ones.", "The gradients are those of the magnetic state, whose order, uneven filling of the orbitals or slight distortion can give a site a gradient or an asymmetry that the structure's symmetry forbids.", "Where the asymmetry is near 1, the signs and Vzz's axis say little."], "caution": "The crystal's structure or ground state is in some doubt; see the notes after the results.", "values": {"sites": {"Ru": {"isomer_shift_mm_per_s": -0.36, "quadrupole_coupling_mm_per_s": 0.23, "Vzz_1e21_V_per_m2": 3.03, "asymmetry": 0.98, "contact_hyperfine_field_T": null}}}, "structure": {"cell": {"a": 3.971, "c": 6.885}, "sites": [["V", "2a", 0, 0, 0], ["Ru", "2c", 0, 0.5, 0.25], ["Rh", "2d", 0, 0.5, 0.75], ["Ge", "2b", 0, 0, 0.5]], "relaxed_in": "r²SCAN", "starting_structure": "a calculated one from the Alexandria database"}, "ground_state": {"method": "r²SCAN", "program": "dft", "energy_above_hull_meV_per_atom": 51, "magnetic_order": "ferromagnetic"}, "notes_on_the_results": {"notes": ["At Ru the asymmetry is so near 1 that the quadrupole coupling and Vzz have no sign.", "At Ru the calculation gives a contact hyperfine field of −3.0 T, counted as positive along the crystal's net spin moment.", "By Löwdin's projections, Ru's d orbitals hold 7.49 electrons, and dxy + dx²−y² − (dxz + dyz)/2 − dz² is −0.06, with z along the axis of Vzz. These counts move charge from anions to cations, so they compare only between sites with like neighbours, and to about 0.03 electron. A positive imbalance makes Vzz more positive, but uneven p orbitals, which aren't counted, often outweigh it.", "The remaining notes are on the crystal's structure and ground state.", "DFT often gives a metal weak moments that the real one lacks, so this one's may not be real.", "In its magnetic order, a distortion shifts atoms by up to 0.10 Å, which is averaged out in the structure that is given."]}, "run_times": {"this_property": ["r²SCAN single point with electric field gradients, 2 runs (8 atoms, spin-polarised): 81 s (1,690 k-points) and 2.5 min (3,600 k-points) on 16 vCPUs (AMD EPYC).", "r²SCAN single point (8 atoms, 1,944 k-points, spin-polarised): 2.1 min on 16 vCPUs (AMD EPYC).", "Together these used 94 vCPU-minutes."]}}